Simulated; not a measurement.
{"formula": "La3CoWO6S3", "space_group": "P6_3/m", "property": "point defect", "of": {"defect": "Zr on La's site"}, "method": {"name": "HSE06 supercell at one k-point, with the atoms held where r²SCAN left them after a search in PBEsol, and corrected for its size", "program": "VASP 6.6.1, with our DFT code for the band gap and the permittivities, our DFT code for the step to the valence-band top, and pydefect 0.10.1 for the correction", "known_error": "Twenty donors' levels were 0.13 eV from measured ones on average, but the eight deeper than 0.1 eV were 0.3 off and the worst 1.2. Any check of this hybrid's levels against measurement, here or in the notes, used r²SCAN's step from the supercell's highest filled level to the valence-band top. None was repeated with the hybrid's own step, which is used here. That step is calculated in our DFT code, and is taken to be the same in VASP."}, "notes": ["Charges from +1 to −1 were calculated, in a supercell of 84 atoms whose images lie 10.9 Å apart. There, at one mean-value k-point, away from Γ, VASP relaxed ten defect structures with PBEsol, and then, with r²SCAN, the best at each charge that the defect held. A relaxation stops, often at its first step in the second functional, once it is predicted to gain under 4 meV more in the first or 8 meV in the second, and that gain is counted. One that runs out of steps may have up to 50 meV left. The size correction (after Kumagai and Oba) uses a static permittivity of 22 to 25 by axis.", "Only the nearest neighbours are listed, so longer bonds may be left out. The host's Co may turn high-spin beside a defect, which wasn't sought, so lower states may have been missed.", "HSE06 may make the gap of a non-magnetic compound of Co far too wide, as it does pyrite's by over 1 eV, so levels may lie nearer one edge or both than is given.", "The remaining notes are on the crystal's structure and ground state.", "The gap in r²SCAN is typically 20 to 30% too narrow, by our tests."], "caution": "Some of these results are doubtful; see the notes after them.", "structure": {"cell": {"a": 9.385, "c": 5.539}, "sites": [["La", "6h", 0.4055, 0.09, 0.25], ["Co", "2b", 0, 0, 0], ["W", "2c", "1/3", "2/3", 0.25], ["O", "12i", 0.1626, 0.5265, 0.0259], ["S", "6h", 0.0441, 0.8318, 0.25]], "relaxed_in": "r²SCAN", "starting_structure": "a calculated one from the Alexandria database"}, "values": {"host_band_gap_eV": 1.98, "stable_charges": [1, 0], "further_charges_may_be_stable": true, "transition_levels": [{"charges": "+1/0", "above_valence_band_eV": 1.09, "below_conduction_band_eV": 0.89}]}, "ground_state": {"method": "r²SCAN", "program": "our DFT code", "energy_above_hull_meV_per_atom": 0, "magnetic_order": "none"}, "notes_on_the_results": {"notes": ["VASP then ran HSE06 on two of the defect's structures and on the perfect cell, with the atoms held. Those are the states that were stable in r²SCAN or might become so, with any other spin that lay lowest in PBEsol but that neither of the two could hold, and the hybrid hasn't tested any other charge. The valence-band top is the perfect cell's highest level, moved by HSE06's own step from its k-point to the true top, and the gap of 2.0 eV is HSE06's by our DFT code. These values leave out spin–orbit coupling, which hardly changes the ground state's gap. The step from the perfect cell's highest filled level to the valence-band top is 0.11 eV, by two HSE06 runs in our DFT code on r²SCAN's structures: the perfect supercell at its one k-point, and the crystal's own cell on a k-mesh. Having only one k-point shifts that level, usually downwards through the exact exchange, and counting the step from it cancels that error.", "As the Fermi level rises through the gap, the defect's charge goes from +1 to 0. (+1/0) lies 1.09 eV above the valence-band top and 0.89 eV below the conduction-band bottom. No negative state was found to be stable in the gap (but no starting structure put a second electron into the first one's distortion).", "Counting from the valence-band top, the study from r²SCAN's energies, in the same gap, has (+1/0) at 1.48 eV. That study's energy at a charge of 0 isn't plain r²SCAN's, whose self-interaction tends to spread a carrier. The trapped electron's energy is taken from its orbital, as calculated in the same structure without that carrier. Not all of that study's levels are settled. That study's figures are by VASP.", "At a charge of +1, it has 4 O at 2.08 to 2.13 Å and 4 S at 2.84 to 3.36 Å, where La had 6 O at 2.45 to 2.70 Å and 4 S at 2.97 to 3.22 Å (of which 2 O are now 3.23 to 3.28 Å away), and lies 0.4 Å off the site. At a charge of 0, with one unpaired electron and 71% of the atoms' spin on one Co, it has 4 O at 2.08 to 2.13 Å and 4 S at 2.82 to 3.35 Å, where La had 6 O at 2.45 to 2.70 Å and 4 S at 2.97 to 3.22 Å (of which 2 O are now 3.25 Å away), and lies 0.4 Å off the site.", "At a charge of 0, HSE06 leaves a force of 0.8 eV/Å, net of any in the perfect cell, on an atom, so that state might gain up to some tenths of an eV by relaxing. With self-interaction taken out, the study in r²SCAN traps an electron 0.49 eV from the conduction-band bottom, at a charge of 0. Methods can differ by half an eV or more on such a carrier, even on one structure.", "Where Zr has a partly filled d or f shell, its levels are less sure, since its structures and spins come from semilocal functionals, and a hybrid too can misplace such a shell. At a charge of −1 the extra electrons spread widely from each of the search's usual starting structures that settled in PBEsol, whose conduction band lies too low. So four distorted starting structures were relaxed again at a k-point where that band lies 0.09 eV higher. None gave a settled structure with those electrons localised in the gap. A DX centre isn't ruled out."]}, "run_times": {"this_property": ["Our DFT code, HSE06 single point with band energies (28 atoms, 45 k-points, bands at 3 k-points): 6.4 min on 16 vCPUs (AMD EPYC).", "Our DFT code, r²SCAN single point with band energies (28 atoms, 54 k-points, bands at 4 k-points): 25 s on 4 vCPUs (AMD EPYC).", "Our DFT code, r²SCAN DFPT Γ-point phonons, permittivity and Born charges with their ground state (28 atoms, 96 k-points, further k-points of its own for the field's response): 2.5 min on 16 vCPUs (AMD EPYC).", "pydefect, finite-size charge corrections, 17 runs: 2 to 5 s each on 4 vCPUs, summing to 45 s.", "Our DFT code, HSE06 single point of the perfect supercell for the step to the valence-band top (84 atoms, 1 k-point): 26 s on 16 vCPUs (Intel Xeon).", "Our DFT code, HSE06 single point with band edges for the step to the valence-band top (28 atoms, 45 k-points): 31 s on 16 vCPUs (Intel Xeon).", "Its runs, timed or not, include those on the perfect crystal, and the semilocal search for the defect's structures."]}}